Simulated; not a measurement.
{"step": "Ru(EtCp)(dmpd)* + H* → Ru(dmpd)* + EtCpH*", "covered_by": "H*, 8 in the cell, or 5.0 a nm²", "abbreviations": {"dmpd": "2,4-dimethylpentadienyl, C7H11", "EtCpH": "1-ethylcyclopentadiene, C7H10", "EtCp": "ethylcyclopentadienyl, C7H9"}, "face": "Ru(0001)", "about": "Part of a network of reactions for the thermal atomic layer deposition of Ru on itself. The slab was cut from the crystal at rev-vdW-DF2's lattice (a = 2.711, c = 4.276 Å), and is 6.4 Å thick, with its lowest 50% of atoms held. In rev-vdW-DF2's tests of this slab with Cl, CO and an adatom, a finer k-mesh than the energies' moved an energy of adsorption by up to 0.01 eV (0.5%), a wider cell (where the site was the same) by 0.01 eV (0.6%), and more held layers by 0.07 eV (3.3%), where the percentages are of those energies' mean size.", "method": "Plane-wave PAW DFT in our DFT code. rev-vdW-DF2 made the structures and vibrations, from starts that learned potentials proposed, and r²SCAN+rVV10, optB88-vdW and RPBE are single points on those structures. optB88-vdW is close kin to rev-vdW-DF2, so their agreement shows little. RPBE has no dispersion, so it binds large fragments too weakly, to the slab and to each other. A star marks what is adsorbed. Energies are electronic, with no zero-point energy unless they say so. PET-MAD ran with D3 dispersion. The slab is Ru100, with its lowest 50 atoms held, in a cell of 1.59 nm² by 27.5 Å, with a dipole correction. Its k-mesh is 2×2 shifted for structures and 3×3 shifted for energies, which are extrapolated from a Gaussian smearing of 0.2 eV. Each energy had a search for lower electronic states. rev-vdW-DF2's also tested for a magnet, and the other methods have spin only where it found one. In a bond or a structure the slab's atoms are marked (s) and the layer's (l), and z is from the slab's highest atom under the layer alone. Atoms count as bonded within 1.22 times the sum of their covalent radii plus 0.1 Å, and hollows of different stacking aren't told apart. Wavenumbers are with the slab held still, so by the reduced mass the stretch of a bond to one of its atoms is too low, by up to about half where that atom is much the lighter. The layer is held still too, so the stretch of a heavy atom's bond to one of its light atoms can be several times too low. The layer's copies are spectators, and whatever the equation names is added to them. Every structure has that same count, which stay whole on the slab but are arranged anew, and its energy is taken against the layer alone, as its own search arranged it, which needn't be the lowest way. What is added can squeeze the spectators into the rest of a small cell, which can cost more than on a wide face at this coverage. Only a metal atom that is added, bare or in a complex, may bond to spectators, and not if one of its ligands is their like. Any other bond to one counts as another species, and so as another step. Whether such a layer would form, or last at a process's temperature, isn't tested here. Each reactant and product is at its lowest found, in a cell of its own with the whole layer. But Ru(EtCp)(dmpd)* was sought by landing the free molecule, so a lower form may lie behind a barrier. A path may pass through such a form, and the values still count from the given one.", "the_layer_alone_in_rev-vdW-DF2": {"copies_by_their_bonds": {"H to 3 Ru": 8}}, "search": "The learned potential PET-MAD began 64 scans, and refined the lowest. DFT tried 4 of its lowest paths, and a lower one may exist. Moves between sites, of the spectators too, are taken to be faster than the step.", "known_errors": ["Against 15 barriers of small molecules on Ru, Rh, Ir and NiAl, derived from measurements (three are those of functionals that match molecular beams, one of them RPBE), the mean absolute error was 0.41 eV (46% of the mean size) in rev-vdW-DF2, 0.50 (55%) in r²SCAN+rVV10, 0.35 (39%) in optB88-vdW and 0.16 (18%) in RPBE. On average rev-vdW-DF2 put the 7 from the gas 0.56 eV (77%) too low, the 5 splittings on the surface 0.29 eV (31%) too low and the 3 recombinations 0.28 eV (22%) too high. In rev-vdW-DF2, 29 differences between them of over 0.2 eV (0.87 on average) were 58% off, and 86% had the right sign. So rev-vdW-DF2 missed our pass mark (0.2 eV and 25%, with differences under 50% off and 85% right in sign). RPBE met it. Trends between faces are barely tested. No measured case had a halogen, a precursor or a large ligand, or was on Mo or a silicide.", "In all 26 whole reactions that were checked against tabulated enthalpies (of metal halides, carbonyls and RuO₄), all four methods put the way from the gaseous precursor to the film too far uphill, by a mean 1.6 to 1.9 eV a molecule (47% to 57% of the mean size). Their spread doesn't show this error, and how it's shared among the steps is unknown.", "That check is of clean faces. Among spectators only two values were checked, water's binding among O on Ru and CO's barrier to burning among O on Rh (with 0.44 of a layer, against the measured 0.5), and the mean absolute error was 0.18 eV (20% of the mean size) in rev-vdW-DF2, 0.33 (37%) in r²SCAN+rVV10, 0.18 (21%) in optB88-vdW and 0.27 (30%) in RPBE. These are too few for a pass.", "A lower arrangement may exist. A fragment that is no step's reactant has seldom had such a start.", "Of 161 random states and tops on covered faces, a search twice as long from another seed found one lower by over 0.1 eV for 29 (18%), by 1.12 eV at most, and only a higher one for 25. It found one for 1 of the 2 that had none.", "In 14 random cases with no spin in the narrower cells, VASP's r²SCAN+rVV10 gave the saddles' heights over their two ends within 0.008 eV of this program's on average (1.0% of their mean size), and 0.04 eV at worst."], "outcome": "On the lowest proposed path DFT couldn't converge this step's saddle, so the barrier is only an estimate, which may be too high or too low. The top is no stationary point: DFT relaxed it with its reacting coordinates held where PET-MAD's path was highest, and with springs on any other bond within the adsorbate that was about to part. Its distances from the slab were held too, as a first relaxation slid away from that point or was otherwise unsound. ", "in_rev-vdW-DF2": {"apart": {"Ru(EtCp)(dmpd)*": "C to 1 Ru (×2); C to 2 Ru; H to 1 Ru", "H*": "H to 3 Ru"}, "at_the_top": {"bonds_to_the_slab_Å": {"H36–Ru(s)": [1.86, 1.86, 1.97]}, "own_bonds_Å": {"Ru1–C2": 2.14, "Ru1–C5": 2.19, "C2–C5": 1.43, "C5–C6": 1.5, "Ru1–C10": 2.22, "C5–C10": 1.42, "Ru1–C12": 2.18, "C10–C12": 1.43, "Ru1–C13": 2.13, "C12–C13": 1.43, "C12–C16": 1.5, "C20–C24": 1.54, "Ru1–C27": 2.26, "C24–C27": 1.5, "Ru1–C28": 2.26, "C27–C28": 1.43, "Ru1–C30": 2.29, "C28–C30": 1.43, "Ru1–C32": 2.35, "C30–C32": 1.41, "Ru1–C34": 2.26, "C27–C34": 1.44, "C32–C34": 1.44}, "bader_charge_e": -0.01, "bader_charges_e": {"Ru1": 0.69, "C2": -0.15, "C5": -0.06, "C6": 0.04, "C10": -0.09, "C12": -0.06, "C13": -0.16, "C16": 0.04, "C20": 0.03, "C24": 0.07, "C27": -0.08, "C28": -0.12, "C30": -0.1, "C32": -0.08, "C34": -0.11}, "work_function_eV": {"the_layer_alone": 5.3, "with_it": 3.77}, "to_the_nearest_spectators_Å": ["H3–H(l) 2.34", "H15–H(l) 2.37", "H22–H(l) 2.62"], "structure_Å": "Ru1 0.00 0.00 3.63; C2 1.65 -1.05 2.78; H3 1.31 -1.82 2.05; H4 2.56 -0.52 2.45; C5 1.61 -1.39 4.16; C6 2.80 -1.12 5.04; H7 2.51 -0.96 6.09; H8 3.48 -1.98 5.00; H9 3.35 -0.24 4.68; C10 0.41 -1.87 4.76; H11 0.43 -1.97 5.85; C12 -0.90 -1.92 4.17; C13 -1.10 -1.62 2.79; H14 -0.50 -2.20 2.03; H15 -2.14 -1.47 2.50; C16 -2.09 -2.15 5.06; H17 -2.36 -3.22 5.03; H18 -2.96 -1.59 4.69; H19 -1.90 -1.87 6.10; C20 -3.61 3.01 4.13; H21 -3.47 3.18 5.21; H22 -3.14 3.84 3.59; H23 -4.69 3.03 3.91; C24 -3.00 1.67 3.70; H25 -3.48 0.84 4.26; H26 -3.20 1.49 2.64; C27 -1.52 1.65 3.93; C28 -0.54 2.09 2.98; H29 -0.78 2.60 2.04; C30 0.74 2.17 3.61; H31 1.66 2.48 3.12; C32 0.57 1.85 4.97; H33 1.36 1.78 5.72; C34 -0.80 1.47 5.16; H35 -1.24 1.15 6.10; H36 -1.03 1.05 1.03; Ru(s) -2.39 0.37 -0.04; Ru(s) -0.99 2.70 -0.03; Ru(s) 0.40 0.36 0.05; H(l) 3.16 -2.83 1.03; H(l) -3.70 -0.43 1.06; H(l) -3.70 4.26 1.07"}}, "notes": ["Some of the clean face's values are from a cell of another width.", "The clean face's top is no saddle."], "run_times": ["a search for a fragment's layers with the learned potential PET-MAD (138 atoms): 2,236 s on 16 vCPUs (AMD EPYC).", "anneals by molecular dynamics, and relaxations with a learned potential, and not DFT (108 atoms): 97 s on one shared H100.", "relaxations with a learned potential, and not DFT (108 atoms): 1 s on one shared H100.", "rev-vdW-DF2 relaxation of a slab in our DFT code, 5 runs (108 atoms): 61 to 90 s each on 16 vCPUs (AMD EPYC).", "rev-vdW-DF2 single point on a slab in our DFT code, with a search for lower electronic states, 4 runs (108 to 144 atoms): 52 to 1,443 s each on 16 vCPUs (AMD EPYC).", "a search for a fragment's poses with the learned potential PET-MAD (135 atoms): 786 s on 16 vCPUs (AMD EPYC).", "a search for a step's saddles with the learned potential PET-MAD, 2 runs (136 to 144 atoms): 5,216 to 7,404 s each on 16 vCPUs (AMD EPYC).", "a search for a fragment's poses among spectators with the learned potential PET-MAD (143 atoms): 403 s on 16 vCPUs (AMD EPYC).", "rev-vdW-DF2 search for a saddle and its ends in our DFT code, with the learned potential PET-MAD choosing the steps (144 atoms): 23,657 s on 16 vCPUs (AMD EPYC).", "r²SCAN+rVV10 single point on a slab in our DFT code, with a search for lower electronic states, 2 runs (108 to 144 atoms): 416 to 548 s each on 16 vCPUs (AMD EPYC).", "optB88-vdW single point on a slab in our DFT code, with a search for lower electronic states, 2 runs (108 to 144 atoms): 87 to 153 s each on 16 vCPUs (AMD EPYC).", "RPBE single point on a slab in our DFT code, with a search for lower electronic states, 2 runs (108 to 144 atoms): 66 to 149 s each on 16 vCPUs (AMD EPYC).", "rev-vdW-DF2 relaxation of a held top in our DFT code, with the learned potential PET-MAD choosing the steps (144 atoms): 355 s on 16 vCPUs (AMD EPYC).", "rev-vdW-DF2 force constants of an adsorbate by finite differences in our DFT code, 6 runs (144 atoms): 1,773 to 2,319 s each on 16 vCPUs (AMD EPYC)."]}